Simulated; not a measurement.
{"formula": "BaCaSi2", "space_group": "Amm2", "property": "optical response and colour of a metal", "method": {"name": "r²SCAN", "program": "dft", "known_error": "In our tests on 21 metals, its reflectance near 633 nm missed the measured one by 4 percentage points in the median, but by 19 to 28 in copper, TiN and AuAl₂, and in an earlier test by 38 in VN."}, "notes": ["The spectrum is that of independent particles, without local fields or spin–orbit coupling. The free electrons' damping isn't calculated, but taken as 0.1 eV. The transitions between bands are smeared by 0.1 eV, and their lifetimes, which would smooth peaks and dips, are left out.", "A reflectance is a flat surface's at normal incidence, and the colour is that of its mirror reflection in daylight. They and ε are means over polarisations. The film is free-standing and has that mean ε, and the sunlight is AM1.5G. The sphere is far smaller than the wavelength, and a value for a range is a mean over photon energy.", "The lowest plasmon is taken as the first energy at which ε₁ rises through zero with an ε₂ under 2, or under 5 if that zero is sharp. The strongest peak of energy loss can lie far higher. Over 8 eV ε₁ often grazes zero, so the plasmon can be many eV wide, and another zero could have counted. Its energy hasn't been tested against measurement."], "structure": {"cell": {"a": 4.011, "b": 4.733, "c": 11.936}, "sites": [["Ba", "2a", 0, 0, 0], ["Ca", "2b", 0.5, 0, 0.2691], ["Si", "2a", 0, 0, 0.7156], ["Si", "2b", 0.5, 0, 0.5959]], "relaxed_in": "r²SCAN", "starting_structure": "a calculated one from the Open Quantum Materials Database"}, "values": {"unscreened_plasma_energy_of_free_electrons_eV": 2.43, "least_unscreened_plasma_energy_over_polarisations_eV": 1.51, "polarisation_of_plasmon_and_onset": "along a", "lowest_plasmon_eV": 11.39, "interband_onset_eV": null, "reflectance_percent": {"450 nm": 41, "550 nm": 40, "633 nm": 38, "650 nm": 37}, "permittivity_at_633_nm": {"ε1": 11, "ε2": 10}, "interband_ε2": {"0.5 eV": 9.5, "0.75 eV": 9.9, "1 eV": 9.0, "1.25 eV": 8.4, "1.5 eV": 8.0, "2 eV": 11, "3 eV": 12, "5 eV": 5.8}, "colour_CIELAB": {"L*": 69, "a*": 0, "b*": 0, "C*": 0}, "sunlight_absorbed_by_an_opaque_piece_percent": 62, "daylight_through_a_10_nm_film_percent": 34, "width_of_hyperbolic_range_eV": 0.0, "absorption_of_a_small_sphere_in_water_um2_per_um3": {"400 to 700 nm": 12, "700 to 1350 nm": 5.7}, "mean_interband_ε2_from_800_to_2500_nm": 8.9}, "ground_state": {"method": "r²SCAN", "program": "dft", "energy_above_hull_meV_per_atom": 44, "magnetic_order": "none"}, "notes_on_the_results": {"notes": ["The free electrons' plasma energy is 2.43 eV (3.2 along a, 2.3 along b and 1.5 along c). The plasmon is given for light polarised along a, where the crystal conducts best. That polarisation's ε₁ first rises through zero at 0.89 eV, but with an ε₂ of 15 that is too damped to count as a plasmon. The lowest zero that is sharp, or has little loss, is the plasmon at 11.39 eV.", "Up to 8 eV, the mean ε₂ of the transitions between bands has a local peak of 14 at 3.4 eV. For light polarised along a, the ε₂ of the transitions between bands is already over 1 at 0.3 eV, the lowest energy that is looked at, so no onset is given. A clear window, in which it stays under 1 just above the plasmon, is looked for only where the plasmon lies under 5 eV.", "At 633 nm, by axis, ε is 8.6 + 14i along a, 7.2 + 7.1i along b and 17 + 9.6i along c. Depending on the polarisation, it reflects 42% along a, 31% along b and 41% along c, a contrast of 12 points by the unrounded values.", "The absorption of a small sphere of it in water has no strong, clear peak between 0.5 and 5 eV, but rises to 86 μm² per μm³ by 5 eV. The sphere's plasmon needs ε₁ near −3.5 and a small ε₂.", "From 3.39 eV to 4.44 eV, ε₁ is negative for one polarisation and positive for another, and that is the widest of several such stretches. But to count as hyperbolic it has to be larger in size than ε₂ in both, and no such range is 0.05 eV wide. Within that stretch it comes nearest at 3.56 eV, where ε is −4.4 + 15i along a, 3.3 + 11i along b and 2.0 + 11i along c."]}, "run_times": {"this_property": ["r²SCAN single point with independent-particle optics (4 atoms, 540 k-points, 270-point k-mesh for the optics, 57 bands, k·p interpolation between the k-points): 45 s on 4 vCPUs (AMD EPYC)."]}}